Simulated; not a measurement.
{"formula": "Na3NiOs2O9", "space_group": "P-3m1", "property": "altermagnetism and spin splitting", "method": {"name": "r²SCAN+U (U = 2.4 eV on Ni)", "program": "dft", "known_error": "Its classing of a given order agreed with a second analysis for all 137 antiferromagnets in our tests, so it is as sure as the calculated order and structure."}, "notes": ["These values belong to the calculated collinear order, which may well not be the real one, and another order would have others.", "The values leave out spin–orbit coupling.", "The remaining notes are on the crystal's structure and ground state.", "A non-collinear magnetic order, of which none was calculated, may be lower.", "r²SCAN+U can choose the wrong magnetic order, or give one to a crystal that really has none."], "caution": "The crystal's structure or ground state is in some doubt; see the notes after the results.", "values": {"is_altermagnet": false, "largest_spin_moment_within_a_sphere_μB": 1.74}, "structure": {"cell": {"a": 5.412, "c": 6.7}, "sites": [["Na", "1a", 0, 0, 0], ["Na", "2d", "1/3", "2/3", 0.3491], ["Ni", "1b", 0, 0, 0.5], ["Os", "2d", "1/3", "2/3", 0.8302], ["O", "3e", 0.5, 0, 0], ["O", "6i", 0.171, 0.829, 0.6789]], "relaxed_in": "r²SCAN+U (U = 2.4 eV on Ni)", "starting_structure": "a calculated one from the Alexandria database"}, "ground_state": {"method": "r²SCAN+U", "program": "dft", "energy_above_hull_meV_per_atom": 48, "magnetic_order": "antiferromagnetic"}, "notes_on_the_results": {"notes": ["In the calculated order, spins are opposed in 2/3 of the Ni–Ni pairs at 5.41 Å and in none at 6.70 Å. The real crystal's pattern can be another.", "It isn't an altermagnet, since a translation takes one spin's atoms to the other's, which makes the two spins' bands the same at every k-point. None of the orders that were searched is one.", "The remaining notes are on the crystal's structure and ground state.", "In its magnetic order, a distortion strains the crystal by up to 0.2% and shifts atoms by up to 0.03 Å, which is averaged out in the structure that is given.", "The crystal comes out as a metal with its U, which suits insulators: a U favours moments, and an order of charges or orbitals that would open a gap can be missed.", "Spin–orbit coupling takes the ground state's density of states at the Fermi level from 0.18 to 0.27 per eV per atom."]}}